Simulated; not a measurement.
{"formula": "HfAu4", "space_group": "Pnma", "property": "band gap", "method": {"name": "HSE06, without phonons or spin–orbit coupling", "program": "dft", "known_error": "In our tests HSE06 closed several narrow gaps, of up to 0.3 eV, and an optical one of 0.75 eV. A zero can also be false where the real crystal has a lower symmetry."}, "values": {"band_gap_eV": 0.0, "band_gap_with_spin_orbit_eV": null}, "structure": {"cell": {"a": 5.06, "b": 4.896, "c": 14.4}, "sites": [["Hf", "4c", 0.1554, 0.25, 0.0987], ["Au", "4c", 0.1573, 0.25, 0.9003], ["Au", "4c", 0.1563, 0.25, 0.2983], ["Au", "4c", 0.1604, 0.25, 0.4988], ["Au", "4c", 0.1757, 0.25, 0.6956]], "relaxed_in": "r²SCAN", "starting_structure": "a calculated one from the Open Quantum Materials Database"}, "ground_state": {"method": "r²SCAN", "program": "dft", "energy_above_hull_meV_per_atom": 0, "band_gap_eV": 0.0, "band_gap_with_spin_orbit_eV": 0.0, "magnetic_order": "none"}, "notes_on_the_results": {"notes": ["HSE06 with spin–orbit coupling wasn't run, since so plain a metal would have no gap with it either."]}, "run_times": {"this_property": ["HSE06 single point with band energies (20 atoms, 50 k-points, bands at 12 k-points): 6.1 min on 32 vCPUs (AMD EPYC)."]}}